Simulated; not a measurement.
{"formula": "Sc2Ni3Ga5", "space_group": "Cmc2_1", "property": "plasma frequency and Fermi velocity", "method": {"name": "r²SCAN", "program": "The DFT code and BoltzTraP2 26.3.1", "known_error": "In our tests on 28 metals, its plasma frequencies missed the measured ones by 13% in the median and were mostly too high, most of all in the magnets Fe and FeSn, at 1.7 and 2.6 times the measured."}, "notes": ["BoltzTraP2 interpolated the bands from 330 irreducible k-points. The sums over the Fermi surface are at 300 K, without spin–orbit coupling. The plasma frequency is Drude's, unscreened. All electrons are taken to have one mean free path λ, which isn't calculated. Correlations that make electrons heavier are left out."], "values": {"plasma_frequency_eV": 3.79, "rms_fermi_velocity_1e5_m_per_s": 4.56, "resistivity_times_mean_free_path_1e-16_ohm_m2": 16.1, "lowest_plasma_frequency_eV": 1.86, "highest_plasma_frequency_eV": 5.38, "resistivity_times_mean_free_path_along_best_axis_1e-16_ohm_m2": 8.13, "resistivity_times_mean_free_path_along_worst_axis_1e-16_ohm_m2": 65.0}, "structure": {"cell": {"a": 4.046, "b": 23.497, "c": 6.267}, "sites": [["Sc", "4a", 0, 0.0178, 0], ["Sc", "4a", 0, 0.3269, 0.0336], ["Ni", "4a", 0, 0.1059, 0.7348], ["Ni", "4a", 0, 0.2747, 0.5464], ["Ni", "4a", 0, 0.4504, 0.7845], ["Ga", "4a", 0, 0.0999, 0.3452], ["Ga", "4a", 0, 0.2055, 0.8359], ["Ga", "4a", 0, 0.2113, 0.2481], ["Ga", "4a", 0, 0.3766, 0.5033], ["Ga", "4a", 0, 0.4493, 0.1812]], "relaxed_in": "r²SCAN", "starting_structure": "a calculated one from the Alexandria database"}, "ground_state": {"method": "r²SCAN", "program": "dft", "energy_above_hull_meV_per_atom": 50, "magnetic_order": "none"}, "notes_on_the_results": {"notes": ["The plasma frequency is 5.38 eV along a, 3.29 along c and 1.86 along b, with a root mean square of 3.79. On their own k-mesh, these sums have 0.40 states per eV and atom at the Fermi level.", "The resistivity times λ is 8.13 × 10⁻¹⁶ Ω m² along a, 20.8 along c and 65.0 along b, with a harmonic mean of 16.1."]}, "run_times": {"this_property": ["r²SCAN single point with band energies, 5 runs (20 atoms, 160 k-points): from 19 s (bands at 68 k-points) to 2.3 min (bands at 320 k-points) on 16 vCPUs, summing to 6.8 min.", "BoltzTraP2, band interpolation and Boltzmann transport, 3 runs (20 atoms, 12 bands): from 3 s (170 irreducible k-points) to 5 s (330 irreducible k-points) on 4 vCPUs (AMD EPYC), summing to 12 s.", "Together these used 1.8 vCPU-hours."]}}